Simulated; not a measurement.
{"step": "Si–H + H in a bond of the channel → bare Si + H₂, in a cell of charge −1", "site": "a dangling bond on Si, backed by two Si and one Ge (a model of the Pb1 centre)", "place": "1.0 Å into the Si₀.₇₅Ge₀.₂₅ from interface 1, strained Si₀.₇₅Ge₀.₂₅(001) under SiO₂", "stack": "SiO₂ on strained Si₀.₇₅Ge₀.₂₅(001)", "series": ["H that takes the H off one passivated site (at H109, a dangling bond on Si, backed by two Si and one Ge (a model of the Pb1 centre)) in a stack of SiO₂ on strained Si₀.₇₅Ge₀.₂₅(001), by that H", "the step X–H + H in a bond of the channel → bare X + H₂, in a cell of charge −1 (X is the site's own atom), at the dangling bonds in a stack of SiO₂ on strained Si₀.₇₅Ge₀.₂₅(001)", "X–H + H in a bond of the channel → bare X + H₂, in a cell of charge −1 (X is the site's own atom), at the dangling bond that H109 leaves in a stack of SiO₂ on Si(001) (model 3), and in stacks of the same bonding, by the channel's share of Ge"], "model": "The clean cell has 208 atoms and is 10.9 × 10.9 Å in the plane. It repeats 18 Å of Si₀.₇₅Ge₀.₂₅ and 12 Å of amorphous SiO₂, with no vacuum. In the plane the Si₀.₇₅Ge₀.₂₅ has r²SCAN's lattice constant of Si (a = 5.444 Å). The alloy is ordered, but its atoms that bond to the film's anions are all Si, and so are those that bear H. Its band edges are those of a 16-atom cell of another order, which in r²SCAN lay within 0.06 eV (about 10% of the gap) of the mean of six random 64-atom ones. The film is one small, fully bonded network of about 2.2 g/cm³, which stands in for the glass. The channel's atoms with one, two and three bonds to O number 2, 5 and 2 at interface 1, and 2, 5 and 0 at interface 2. The cell has the bonds of a model of SiO₂ on Si(001). That is one of 48 networks that were annealed by switching bonds under a model of springs, with six H atoms on chosen sorts of site. The learned potential PET-MAD relaxed the lowest, and r²SCAN chose among eight for a low energy, a clean gap, a small field in the channel and a usual density. The cell was aged until 47 anneals and pushes with PET-MAD proposed nothing that r²SCAN put 0.01 eV lower. r²SCAN then relaxed its atoms and its period. A real interface has many local structures, and this is only one. The disorder of so small a cell leaves a built-in field of about 0.5 V/nm in the film, in HSE06, which shifts its levels with depth. The alloy's order has two planes of pure Si and two of half Ge in turn, which a trend with depth will follow. The three planes beside interface 2 have no Ge.", "method": "Plane-wave PAW DFT in our DFT code, with waves that fade out about a cutoff of 510 eV and end at 561, the one k-point (¼, ¼, ¼) and 0.01 eV of Gaussian smearing. A model of springs sketched routes for this step, with its possible partners and the sides from which they meet. A learned potential followed those, and proposed 4 routes. The meta-GGA r²SCAN took a single point at each one's top, and relaxed the ends of each, with all atoms free in a fixed lattice. It ran a climbing-image nudged elastic band of five inner images on 3 of them, and the one with about the lowest top is given, with a preference for the named bonds and for low ends. The screened hybrid HSE06 then relaxed that route's ends and band again. The values in the double range-separated hybrid HISS are single points on HSE06's structures. A charge's periodic images are removed by this study's own solution of Komsa and Pasquarello's model for layered dielectrics. A band edge is the bulk's in the same functional, lined up by the potential in its layer. Every functional's start, top and end were solved with a search for lower electronic states. This is one step at one site of one model, and another mechanism can be lower. The energies have no vibrations, tunnelling or temperature.", "known_errors": "Against 10 measured activation energies of H₂'s reaction with dangling bonds and of the H's loss, with zero-point terms, HSE06 was 0.35 eV off on average (16% of their size). That missed our marks, but beat predicting no change between like cases. The others' mean misses were: HISS 0.36 eV (17%), r²SCAN 0.39 eV (18%). At the Si and Ge of a channel, its barriers counted from H₂ in the gas were on average 0.33 eV too low (21%), and its energies to free an H atom 0.48 eV too high (18%). Some of the measured barriers count from H₂ dissolved in the oxide, which could move that first error by 0.1 eV (6%) either way. Those are all in Si, SiGe, SiC or SiO₂, and no other material's, passivant's or step's energy was checked. In 162 cases drawn at random, a wider search from another seed found a top over 0.1 eV lower in r²SCAN for 11, by up to 1.05 eV (65% of its barrier). In 124 cases, VASP's r²SCAN barrier on the same structures differed by 0.01 eV on average (0.9%). A site alone was relaxed once from the clean stack's structure, with no search for lower forms. ", "notes": ["In HSE06 and r²SCAN H210 starts on Si99 alone, and not midway in a bond.", "In r²SCAN another route's start, with the reactants placed otherwise, lies 1.03 eV under this one's, so the barrier from there is that much higher.", "In r²SCAN another route's end, with the products placed otherwise, lies 0.17 eV under this one's, so the barrier from there is that much higher."], "conventions": "The reaction energy is the end's less the start's. Each is this route's own local minimum, with the reactants or the products side by side, and their lowest form can lie well under it. Atoms keep their numbers in the clean stack, but for added ones and the site's own H, which follow those, and z runs across the layers. Each near atom is given in one periodic image, so a bond may cross the cell's edge. An IAO charge is an atom's charge in our DFT code's intrinsic atomic orbitals. This thin cell's gap is wider than the bulk's, so it can hold a carrier on atoms that it would leave in a thick layer.", "bonds_in_HSE06": {"broken": ["Si99–H210", "Si102–H209"], "formed": ["Si92–Si99", "H209–H210"]}, "barrier_eV": {"HSE06": 1.24, "HISS": 1.45, "r²SCAN": 1.13}, "reverse_barrier_eV": {"HSE06": 1.07, "HISS": 1.24, "r²SCAN": 0.99}, "reaction_energy_eV": {"HSE06": 0.17, "HISS": 0.21, "r²SCAN": 0.15}, "eV over the neutral dangling bond alone, H₂ in the gas and an electron at the conduction edge of Si₀.₇₅Ge₀.₂₅": {"start": {"HSE06": -0.1, "HISS": -0.12, "r²SCAN": -0.01}, "top": {"HSE06": 1.14, "HISS": 1.33, "r²SCAN": 1.12}, "end": {"HSE06": 0.07, "HISS": 0.09, "r²SCAN": 0.14}}, "agreement_of_the_functionals": {"spread_of_the_barrier": "0.32 eV, or 26% of HSE06's barrier", "all_give_the_reaction_energy_one_sign": true}, "paths": {"HSE06": {"distance_along_it_angstrom": [0.0, 0.64, 1.27, 2.07, 2.86, 3.59, 4.34], "uncorrected_energy_eV": [0.0, 0.06, 0.31, 1.22, 0.49, 0.2, 0.15], "lengths_angstrom": {"Ge91–H210": [3.06, 2.89, 2.76, 2.67, 2.99, 3.44, 3.66], "Si92–Si99": [3.13, 2.82, 2.63, 2.49, 2.35, 2.35, 2.34], "Si99–H210": [1.49, 1.5, 1.5, 1.77, 2.38, 2.75, 2.91], "Si102–H209": [1.48, 1.47, 1.49, 1.72, 2.17, 2.47, 2.75], "H209–H210": [2.54, 2.43, 1.96, 1.04, 0.76, 0.75, 0.74]}}, "r²SCAN": {"distance_along_it_angstrom": [0.0, 0.75, 1.47, 2.14, 2.87, 3.69, 4.47], "uncorrected_energy_eV": [0.0, 0.05, 0.41, 1.11, 0.5, 0.17, 0.13], "lengths_angstrom": {"Ge91–H210": [3.05, 2.85, 2.72, 2.67, 2.97, 3.46, 3.66], "Si92–Si99": [3.14, 2.75, 2.61, 2.5, 2.35, 2.35, 2.35], "Si99–H210": [1.49, 1.5, 1.51, 1.78, 2.36, 2.77, 2.9], "Si102–H209": [1.48, 1.47, 1.5, 1.72, 2.15, 2.5, 2.77], "H209–H210": [2.54, 2.48, 1.82, 1.04, 0.76, 0.75, 0.74]}}}, "hydrogen's_vibrations_in_r²SCAN": {"moving_atoms_with_all_others_held": ["H209", "H210"], "harmonic_modes_per_cm": {"start": [614, 662, 826, 877, 2142, 2247], "top": ["763i", 714, 869, 1089, 1105, 1435], "end": [221, 348, 378, 436, 484, 4381]}, "zero_point_energy_to_add_eV": {"barrier": {"H": -0.134, "D": -0.094}, "reverse_barrier": {"H": -0.064, "D": -0.045}, "reaction_energy": {"H": -0.069, "D": -0.049}}}, "rates": {"about": "Estimates as (kT/h) exp(−barrier/kT), with any zero-point term above, and with no entropy or tunnelling. They are for atoms that already lie as at that end, so the supply of a reactant isn't in them. A barrier under 0.15 eV has none, nor has a path with no top between its ends, or an end that is held or that lies over a dip. The isotope ratio is from the harmonic partition functions of the modes above. An error of 0.1 eV is a factor of 18 at 125 °C, and of 6 at 400 °C.", "forward at 125 °C": {"log10_per_second": {"HSE06": -1.1, "HISS": -3.7, "r²SCAN": 0.3}, "spread_in_decades": 4.0, "rate_over_that_with_D_for_every_moving_H": 3.5}, "forward at 400 °C": {"log10_per_second": {"HSE06": 4.9, "HISS": 3.3, "r²SCAN": 5.7}, "spread_in_decades": 2.4, "rate_over_that_with_D_for_every_moving_H": 2.2}, "reverse at 125 °C": {"log10_per_second": {"HSE06": 0.2, "HISS": -2.0, "r²SCAN": 1.2}, "spread_in_decades": 3.2, "rate_over_that_with_D_for_every_moving_H": 3.4}, "reverse at 400 °C": {"log10_per_second": {"HSE06": 5.6, "HISS": 4.3, "r²SCAN": 6.2}, "spread_in_decades": 1.9, "rate_over_that_with_D_for_every_moving_H": 2.5}}, "electrons_in_HSE06": {"gap of Si₀.₇₅Ge₀.₂₅, eV": 0.91, "start": {"iao_charges": {"H209": -0.07, "H210": -0.18, "Si102": -0.03, "Ge91": -0.2, "Si99": 1.17}}, "top": {"iao_charges": {"H209": 0.04, "H210": -0.15, "Si102": -0.22, "Ge91": -0.2, "Si99": 1.06}, "localised orbitals over the valence edge of Si₀.₇₅Ge₀.₂₅": [{"eV": 0.18, "spin": "both", "filling": 1.0, "largest_shares": {"Si102": 0.2, "H210": 0.12, "Ge91": 0.1, "H209": 0.08}}]}, "end": {"iao_charges": {"H209": -0.01, "H210": 0.01, "Si102": -0.36, "Ge91": -0.18, "Si99": 1.08}, "localised orbitals over the valence edge of Si₀.₇₅Ge₀.₂₅": [{"eV": 0.43, "spin": "both", "filling": 1.0, "largest_shares": {"Si102": 0.41}}]}}, "ends_in_HSE06": {"start": [{"atom": "H209", "bonds_angstrom": {"Si102": 1.475}}, {"atom": "H210", "bonds_angstrom": {"Si99": 1.486}}, {"atom": "Si102", "bonds_angstrom": {"H209": 1.475, "Si94": 2.307, "Si97": 2.332, "Ge91": 2.387}, "bond_angles_degrees": [100.3, 106.4, 109.1, 110.6, 111.8, 117.1]}, {"atom": "Ge91", "bonds_angstrom": {"Si81": 2.367, "Si99": 2.385, "Si102": 2.387, "Si88": 2.4}, "bond_angles_degrees": [91.5, 95.1, 107.1, 109.9, 113.1, 132.7]}, {"atom": "Si99", "bonds_angstrom": {"H210": 1.486, "O208": 1.634, "O190": 1.634, "Ge91": 2.385}, "bond_angles_degrees": [101.8, 104.2, 104.3, 112.6, 113.1, 118.6]}], "end": [{"atom": "H209", "bonds_angstrom": {"H210": 0.744}}, {"atom": "H210", "bonds_angstrom": {"H209": 0.744}}, {"atom": "Si102", "bonds_angstrom": {"Si94": 2.34, "Si97": 2.343, "Ge91": 2.392}, "bond_angles_degrees": [98.8, 99.6, 102.1]}, {"atom": "Ge91", "bonds_angstrom": {"Si81": 2.361, "Si99": 2.386, "Si102": 2.392, "Si88": 2.4}, "bond_angles_degrees": [101.0, 107.7, 108.9, 110.8, 111.5, 115.7]}, {"atom": "Si99", "bonds_angstrom": {"O190": 1.633, "O208": 1.646, "Si92": 2.344, "Ge91": 2.386}, "bond_angles_degrees": [103.5, 107.6, 110.1, 110.4, 111.3, 113.8]}]}, "near_atoms_in_HSE06_angstrom": {"start": {"H210": [0.23, -0.32, 0.42], "H209": [-2.15, -1.06, -0.08], "Si99": [0.71, 0.76, -0.48], "O190": [0.29, 2.14, 0.29], "O208": [2.33, 0.54, -0.54], "Si102": [-1.7, -1.46, -1.43], "Ge91": [-0.57, 0.37, -2.45], "O191": [-2.14, 1.4, 0.96], "O108": [1.44, -2.39, -0.88], "Si131": [-1.09, 2.65, 0.94], "Si97": [-0.06, -3.03, -0.87], "O166": [0.75, -0.03, 3.38], "O177": [-0.18, -2.39, 2.66], "Si98": [3.43, -0.47, -1.21], "O197": [-0.52, -3.75, 0.5], "Si125": [-3.72, 0.98, 1.11], "Si124": [0.95, -1.65, 3.53], "Si81": [0.76, -0.97, -3.88], "O152": [-4.14, -0.59, 0.92], "Si92": [1.77, 2.89, -2.52], "O157": [2.42, -2.02, 2.97], "Si138": [-0.81, -3.74, 2.08], "O107": [0.23, -4.19, -1.95], "Si88": [-2.02, 1.76, -3.76], "Si94": [-3.39, -2.46, -2.64], "Si123": [-5.34, -1.68, 0.82], "O171": [-4.82, -3.07, 0.2]}, "top, those over 0.1 Å from the start": {"H210": [0.0, 0.0, 0.0], "H209": [-0.9, -0.51, 0.03], "Si99": [0.84, 1.26, -0.93], "O190": [0.28, 2.35, 0.18], "Si102": [-1.68, -1.35, -1.25], "Ge91": [-0.67, 0.33, -2.57], "Si92": [1.85, 2.93, -2.47], "Si88": [-2.09, 1.75, -3.82], "Si94": [-3.34, -2.37, -2.54]}, "end, those over 0.1 Å from the start": {"H210": [0.61, -0.42, 0.9], "H209": [-0.13, -0.48, 0.95], "Si99": [0.94, 1.54, -1.23], "O190": [0.25, 2.24, 0.07], "O208": [2.2, 0.63, -0.69], "Si102": [-1.86, -1.25, -1.05], "Ge91": [-0.69, 0.3, -2.46], "O108": [1.36, -2.3, -0.87], "Si97": [-0.19, -2.87, -0.84], "O166": [0.72, -0.11, 3.51], "O177": [-0.25, -2.46, 2.79], "Si124": [0.91, -1.74, 3.62], "Si92": [1.97, 3.13, -2.61], "O157": [2.37, -2.1, 3.01], "O107": [0.13, -4.06, -1.93], "Si94": [-3.26, -2.33, -2.57], "Si123": [-5.45, -1.62, 0.81], "O171": [-4.96, -3.0, 0.12]}}, "other_routes_in_r²SCAN": ["Its top lies 0.03 eV over the given one's.", "Its top lies 0.11 eV over the given one's."], "run_times": ["r²SCAN relaxation in our DFT code (208 atoms): 37 s on 16 vCPUs (AMD EPYC).", "r²SCAN single point with a search for lower states in our DFT code, 5 runs (207 to 209 atoms): 97 to 180 s each on 16 vCPUs (AMD EPYC).", "sketches of the reaction's routes from a model of springs: 5 s on 2 vCPUs (AMD EPYC).", "searches for saddles and their ends with a learned potential, and not DFT (209 atoms): 96 s on one shared H100.", "r²SCAN single point in our DFT code, 4 runs (209 atoms): 34 to 51 s each on 16 vCPUs (AMD EPYC).", "r²SCAN relaxation of a reaction's end in our DFT code, 9 runs (207 to 209 atoms): 73 to 165 s each on 16 vCPUs (AMD EPYC).", "r²SCAN elastic band in our DFT code, 3 runs (209 atoms): 849 to 905 s each on 16 vCPUs (AMD EPYC).", "HSE06 relaxation in our DFT code (208 atoms): 221 s on 16 vCPUs (AMD EPYC).", "HSE06 single point with a search for lower states in our DFT code, 3 runs (207 to 209 atoms): 29 to 34 s each on one H100.", "HSE06 relaxation of a reaction's end in our DFT code, 3 runs (207 to 209 atoms): 11 to 23 s each on one H200.", "HSE06 elastic band in our DFT code (209 atoms): 72 s on one H200.", "HSE06 single point with a search for lower states in our DFT code, 2 runs (209 atoms): 27 to 29 s each on one H200.", "HISS single point with a search for lower states in our DFT code, 5 runs (207 to 209 atoms): 43 to 58 s each on one H200.", "r²SCAN displacements of hydrogen in our DFT code, 3 runs (209 atoms): 250 to 289 s each on 16 vCPUs (AMD EPYC)."]}